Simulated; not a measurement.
{"formula": "NaErWMoO8", "space_group": "I-4", "property": "effective masses", "method": {"name": "r²SCAN without spin–orbit coupling or phonons, as the bare bands' conductivity masses, averaged over each edge's carriers at 300 K", "program": "Our DFT code and BoltzTraP2 26.3.1"}, "notes": ["A carrier's mass is the harmonic mean over directions.", "The distance to the next band is the least at one k-point, among the states within 0.1 eV of the edge.", "Spin–orbit coupling on its heavy atoms can change the masses markedly.", "Real 4f levels, which are left out, can lie within the gap, and then take the place of a band edge.", "Values are capped at 50 mₑ. A heavier mass is only rough, and the interpolation's noise can make it far too light.", "Coordinates of k are in the reciprocal axes of the conventional cell.", "The remaining notes are on the crystal's structure and ground state.", "Er is calculated as trivalent, with its 4f electrons held in the core, so their moment and levels are left out. Its PAW file is pslibrary's, regenerated with an added f projector that was set by agreement with VASP.", "The gap in r²SCAN is usually too narrow, but the 4f levels that are left out, above all Pr's and Tb's, can really lie inside a wide gap, and make the real one narrower still.", "The ground state's values with spin–orbit coupling are our DFT code's without it, plus the changes that VASP finds in r²SCAN, since our DFT code can't add it with our PAW files that hold 4f electrons in the core."], "caution": "Some of these results are doubtful; see the notes after them.", "values": {"electron_mass_mₑ": 2.7, "electron_masses_by_direction_mₑ": {"in the ab plane": 1.8, "along c": "over 50"}, "electron_density_of_states_mass_mₑ": 4.6, "effective_density_of_conduction_states_at_300_K_per_cm3": 2.5e+20, "conduction_bottom_at": "zone-boundary point k = (0, 0, 1)", "distance_to_the_next_conduction_band_eV": 0.48, "hole_mass_mₑ": 3.4, "hole_masses_by_direction_mₑ": {"in the ab plane": 2.5, "along c": 13}, "hole_density_of_states_mass_mₑ": 7.0, "effective_density_of_valence_states_at_300_K_per_cm3": 4.6e+20, "valence_top_at": "Γ", "distance_to_the_next_valence_band_eV": 0.0}, "structure": {"cell": {"a": 5.162, "c": 11.149}, "sites": [["Na", "2a", 0, 0, 0], ["Er", "2c", 0, 0.5, 0.25], ["W", "2b", 0, 0, 0.5], ["Mo", "2d", 0, 0.5, 0.75], ["O", "8g", 0.1479, 0.2458, 0.4098], ["O", "8g", 0.166, 0.7438, 0.8322]], "relaxed_in": "r²SCAN", "starting_structure": "a calculated one from the Open Quantum Materials Database"}, "ground_state": {"method": "r²SCAN", "program": "our DFT code", "energy_above_hull_meV_per_atom": 0, "magnetic_order_without_4f_moments": "none"}, "notes_on_the_results": {"notes": ["Electrons, whose edge lies at the zone-boundary point k = (0, 0, 1): 1.82 mₑ in the ab plane and 81 along c, with a harmonic mean of 2.70. Their density-of-states mass, with all bands and valleys, is 4.60 mₑ. At the edge's own wavevector, the next band lies 0.58 eV higher. Among the states within 0.1 eV of the edge, that vertical distance falls to about 0.48 eV.", "Two bands meet at the valence top, to within 5 meV."], "on_the_method": {"known_error": "We have no test on bands as narrow as its holes', whose masses depend strongly on the functional, and whose real carriers often hop as small polarons."}}, "run_times": {"this_property": ["Our DFT code, r²SCAN single point with band energies, 2 runs (12 atoms, 75 k-points): 10 s (bands at 1 k-point) and 23 s (bands at 67 k-points) on 4 vCPUs (Intel Xeon).", "Our DFT code, r²SCAN single point with band energies, 4 runs (12 atoms, 75 k-points): from 18 s (bands at 232 k-points) to 33 s (bands at 320 k-points) on 16 vCPUs (Intel Xeon), summing to 1.9 min.", "BoltzTraP2, band interpolation and Boltzmann transport (12 atoms, 6 bands, 555 irreducible k-points): 9 s on 4 vCPUs (Intel Xeon).", "Together these used 33 vCPU-minutes."]}}